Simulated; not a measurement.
{"formula": "SrPdAuGa2", "space_group": "P4/nmm", "property": "optical response and colour of a metal", "method": {"name": "r²SCAN", "program": "dft", "known_error": "In our tests on 21 metals, its reflectance near 633 nm missed the measured one by 4 percentage points in the median, but by 19 to 28 in copper, TiN and AuAl₂, and in an earlier test by 38 in VN."}, "notes": ["The spectrum is that of independent particles, without local fields or spin–orbit coupling. The free electrons' damping isn't calculated, but taken as 0.1 eV. The transitions between bands are smeared by 0.1 eV, and their lifetimes, which would smooth peaks and dips, are left out.", "A reflectance is a flat surface's at normal incidence, and the colour is that of its mirror reflection in daylight. They and ε are means over polarisations. The film is free-standing and has that mean ε, and the sunlight is AM1.5G. The sphere is far smaller than the wavelength, and a value for a range is a mean over photon energy.", "r²SCAN puts the filled d bands of Au too high, so any transitions from them begin too low, in a true metal by some tenths of an eV.", "The lowest plasmon is taken as the first energy at which ε₁ rises through zero with an ε₂ under 2, or under 5 if that zero is sharp. The strongest peak of energy loss can lie far higher. Over 8 eV ε₁ often grazes zero, so the plasmon can be many eV wide, and another zero could have counted. Its energy hasn't been tested against measurement."], "structure": {"origin_choice": 2, "cell": {"a": 4.474, "c": 10.331}, "sites": [["Sr", "2c", 0.25, 0.25, 0.2451], ["Pd", "2a", 0.75, 0.25, 0], ["Au", "2c", 0.25, 0.25, 0.6361], ["Ga", "2b", 0.75, 0.25, 0.5], ["Ga", "2c", 0.25, 0.25, 0.8883]], "relaxed_in": "r²SCAN", "starting_structure": "a calculated one from the Open Quantum Materials Database"}, "values": {"unscreened_plasma_energy_of_free_electrons_eV": 4.9, "least_unscreened_plasma_energy_over_polarisations_eV": 3.5, "polarisation_of_plasmon_and_onset": "across c", "lowest_plasmon_eV": 12.35, "interband_onset_eV": null, "reflectance_percent": {"450 nm": 57, "550 nm": 70, "633 nm": 71, "650 nm": 71}, "permittivity_at_633_nm": {"ε1": -14, "ε2": 15}, "interband_ε2": {"0.5 eV": 59, "0.75 eV": 50, "1 eV": 50, "1.25 eV": 31, "1.5 eV": 23, "2 eV": 14, "3 eV": 6.5, "5 eV": 6.5}, "plasmonic_quality_−ε1/ε2_at_633_nm": 0.93, "colour_CIELAB": {"L*": 87, "a*": -3, "b*": 9, "C*": 10}, "sunlight_absorbed_by_an_opaque_piece_percent": 30, "daylight_through_a_10_nm_film_percent": 33, "width_of_hyperbolic_range_eV": 0.0, "absorption_of_a_small_sphere_in_water_um2_per_um3": {"400 to 700 nm": 27, "700 to 1350 nm": 4.0}, "mean_interband_ε2_from_800_to_2500_nm": 43}, "ground_state": {"method": "r²SCAN", "program": "dft", "energy_above_hull_meV_per_atom": 0, "magnetic_order": "none"}, "notes_on_the_results": {"notes": ["The free electrons' plasma energy is 4.90 eV (5.5 across c and 3.5 along c). The plasmon is given for light polarised across c, where the crystal conducts best. That polarisation's ε₁ first rises through zero at 4.38 eV, but with an ε₂ of 3.5 that is too damped to count as a plasmon. With such a loss a zero counts only if its width is under a fifth of its energy, and this one's width is 1.77 eV. The lowest zero that is sharp, or has little loss, is the plasmon at 12.35 eV.", "Up to 8 eV, the mean ε₂ of the transitions between bands has a local peak of 6.8 at 5.1 eV. For light polarised across c, the ε₂ of the transitions between bands is already over 1 at 0.3 eV, the lowest energy that is looked at, so no onset is given. A clear window, in which it stays under 1 just above the plasmon, is looked for only where the plasmon lies under 5 eV.", "At 633 nm, depending on the polarisation, it reflects 69% across c and 76% along c, a contrast of 6 points by the unrounded values.", "Between 0.5 and 5 eV, a small sphere of it in water absorbs with its most prominent peak at 3.71 eV, where its cross-section for each volume is 81 μm² per μm³ and ε is −2.8 + 4.2i for the polarisation that absorbs most. The sphere's plasmon needs ε₁ near −3.5 and a small ε₂.", "From 5.55 eV to 6.33 eV, ε₁ is negative for one polarisation and positive for another, and that is the widest of several such stretches. But to count as hyperbolic it has to be larger in size than ε₂ in both, and no such range is 0.05 eV wide. Within that stretch it comes nearest at 5.68 eV, where ε is 0.14 + 4.3i across c and −2.9 + 6.1i along c."]}, "run_times": {"this_property": ["r²SCAN single point with independent-particle optics (10 atoms, 294 k-points, 147-point k-mesh for the optics, 156 bands, k·p interpolation between the k-points): 1.8 min on 4 vCPUs (AMD EPYC)."]}}